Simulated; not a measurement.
{"formula": "Rb2V3O8", "space_group": "P4bm", "property": "surface energy and band edges", "of": {"face": "(0 0 1)", "terminations": ["half a plane of Rb, with 5 O at 2.05 Å beneath it as cut", "half a plane of Rb, with 3 O at 1.34 Å beneath it as cut"]}, "method": {"name": "r²SCAN+U (U = 1 eV on V) on a slab", "program": "dft"}, "notes": ["The cut leaves half of one plane on each side, and a face that ends in a whole plane can have very different values.", "The cut breaks 25.3 Rb–O (2.85 to 3.58 Å) bonds per nm², for the two new faces together.", "The slab's two sides differ, so its energy and stress are their means, and any pair of numbers is in the order of the terminations.", "With a U, the d or f electrons at a face may have several states, and no other was sought.", "The slab is bare and stoichiometric. A learned potential (PET-OMat) chose its cut.", "The remaining notes are on the crystal's structure and ground state.", "r²SCAN+U can choose the wrong magnetic order, or give one to a crystal that really has none.", "A U can give moments to a compound with one d electron that really has none, as it does the metal SrVO₃, and VO₂, whose ions really pair."], "caution": "Some of these results are doubtful; see the notes after them.", "structure": {"cell": {"a": 8.898, "c": 5.614}, "sites": [["Rb", "4c", 0.1698, 0.6698, 0], ["V", "2a", 0, 0, 0.4695], ["V", "4c", 0.3664, 0.8664, 0.4749], ["O", "2a", 0, 0, 0.7546], ["O", "2b", 0.5, 0, 0.3594], ["O", "4c", 0.3703, 0.8703, 0.7655], ["O", "8d", 0.085, 0.1929, 0.3672]], "relaxed_in": "r²SCAN+U (U = 1 eV on V)", "starting_structure": "a calculated one from the Materials Project", "slab": {"atoms": 78, "thickness_A": 16.8, "surface_cell": {"a": 8.9, "b": 8.9, "gamma": 90.0}}}, "values": {"mean_surface_energy_J_per_m2": null, "ionisation_energy_eV": null, "electron_affinity_eV": null}, "ground_state": {"method": "r²SCAN+U", "program": "dft", "energy_above_hull_meV_per_atom": 0, "magnetic_order": "ferromagnetic", "kind_of_order_is_decided_in_this_method": false}, "notes_on_the_results": {"notes": ["Those differ slightly, which adds to the error of any difference between the runs, and can by itself fail a check.", "As cut, the slab has an electric field inside, from a polar cut or from charge that passes between its sides, and it wasn't relaxed. Another termination of this face needn't have one. Such a field tilts a slab's levels, and makes its energy depend on its thickness. So its figures are unreliable, and none is given as a value.", "The remaining notes are on the crystal's structure and ground state.", "The magnetic order is undecided, since the lowest states are too close to rank with confidence."], "on_the_method": {"known_error": "None applies, since it gives no value."}}, "run_times": {"this_property": ["The learned potential PET-OMat, first guess at the structure, which DFT may not use (26 atoms): 14 s on 4 vCPUs (AMD EPYC).", "The learned potential PET-OMat, screening and relaxations of candidate slabs, 7 runs: from 9 s (at most 96 atoms) to 7.2 min (at most 200 atoms, 5 faces) on 16 vCPUs, summing to 23 min.", "r²SCAN+U single point (78 atoms, 9 k-points, spin-polarised, cell with vacuum): 21 min on 16 vCPUs (AMD EPYC).", "r²SCAN+U single point (78 atoms, 49 k-points, spin-polarised, cell with vacuum): 59 min on 32 vCPUs (Intel Xeon).", "r²SCAN+U single point, 6 runs (26 atoms, spin-polarised): from 37 s (36 k-points) to 4.4 min (588 k-points) on 4 vCPUs, summing to 9.4 min.", "r²SCAN+U single point, 8 runs (spin-polarised): from 31 s (52 atoms, 6 k-points, cell with vacuum) to 15 min (156 atoms, 6 k-points, cell with vacuum) on 16 vCPUs (AMD EPYC), summing to 42 min.", "r²SCAN+U single point, 3 runs (spin-polarised, cell with vacuum): from 5.2 min (130 atoms, 6 k-points) to 23 min (156 atoms, 21 k-points) on 32 vCPUs (AMD EPYC), summing to 41 min.", "r²SCAN+U relaxation in a fixed cell, 3 runs (spin-polarised): from 92 s (52 atoms, 6 k-points, cell with vacuum, 7 steps) to 2.9 min (78 atoms, 6 k-points, cell with vacuum, 8 steps) on 16 vCPUs, summing to 6.4 min.", "r²SCAN+U single point with band energies (78 atoms, 12 k-points, bands at 29 k-points, spin-polarised, cell with vacuum): 4.5 min on 16 vCPUs (AMD EPYC).", "r²SCAN+U single point with band energies (26 atoms, 16 k-points, bands at 1 k-point, spin-polarised): 26 s on 4 vCPUs (AMD EPYC).", "HSE06 single point with band energies (26 atoms, 16 k-points, bands at 1 k-point, spin-polarised): 70 s on 16 vCPUs (AMD EPYC).", "HSE06 single point (52 atoms, 6 k-points, spin-polarised, cell with vacuum): 61 min on 16 vCPUs (AMD EPYC).", "r²SCAN+U single point, out of memory, 2 runs (130 atoms, 42 k-points, spin-polarised, cell with vacuum): 93 to 95 s each on 32 vCPUs (Intel Xeon).", "Together these used 98 vCPU-hours.", "These runs were for 6 cuts of its faces together."]}}